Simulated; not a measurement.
{"formula": "WSi2", "space_group": "I4/mmm", "property": "the elastic constants, and the bulk, shear and Young's moduli", "method": {"name": "small strains, starting from the crystal as relaxed in vdW-DF2", "program": "VASP 6.6.1", "run_in": "vdW-DF2", "as_run": ["VASP strained the relaxed crystal, in vdW-DF2."], "in_general": "The cell is strained slightly along each independent direction, its atoms are relaxed, and the elastic constants are read from the stresses, in the ground state's own method and magnetic order. The moduli are Hill's means for a dense polycrystal at 0 K. They say how a perfect crystal gives at first, and nothing of when it yields or breaks. Our DFT code, VASP or ABINIT gives the forces and stresses, and our own scripts fit the constants to them. Outside our DFT code they also relax the atoms, and they correct VASP's stress for its cutoff."}, "notes": ["VASP strained the relaxed crystal, in vdW-DF2."], "values": {"bulk_modulus_in_GPa": 176, "shear_modulus_in_GPa": 161, "Young's_modulus_in_GPa": 371}, "structure": {"cell": {"a": 3.297, "c": 7.987}, "sites": [["W", "2a", 0, 0, 0], ["Si", "4e", 0, 0, 0.3358]], "relaxed_in": "vdW-DF2", "starting_structure": "a measured one from the Crystallography Open Database"}, "notes_on_the_results": {"notes": ["Elastic constants in GPa (atoms relaxed under strains of about 2%, x along a and y in the plane of a and b): C₁₁ = 357, C₁₂ = 81.8, C₁₃ = 68.5, C₃₃ = 438, C₄₄ = 165, C₆₆ = 167.", "A polycrystal, by Hill's mean: bulk modulus 176 GPa, shear modulus 161 GPa, Young's modulus 371 GPa, Poisson's ratio 0.15."]}, "run_times": {"this_calculation": ["The learned potential PET-OMat, finite-difference Hessian to precondition DFT's relaxation, 4 runs (3 atoms): 11 to 12 s each on 4 vCPUs (AMD EPYC), summing to 46 s.", "VASP, vdW-DF2 relaxation in a fixed cell for the elastic constants, 4 runs (3 atoms, 22×22×22 k-mesh, 2 steps): 2.6 to 10 min each on 16 vCPUs (AMD EPYC), summing to 26 min.", "Together these used 6.9 vCPU-hours."]}}